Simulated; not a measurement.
{"formula": "RbKAsH", "space_group": "Cm", "property": "orbital make-up of the electronic states", "method": {"name": "r²SCAN+rVV10, with Löwdin's projections of the states", "program": "our DFT code", "known_error": "In our tests on 61 crystals, our DFT code and VASP agreed within 0.05 eV on a centre and 1 point on a share nine times in ten, but another choice of orbitals often changes a share by 10 to 60% of itself, and typically moves a centre by 0.1 eV, or by 0.3 for an early metal's d and 0.7 for a metal's p."}, "notes": ["Our DFT code projects the states on free atoms' orbitals, made orthogonal by Löwdin's method, and our own script averages over energy, so counts and shares are approximate.", "A shell's centre is the mean energy of the middle 80% of its filled states, over all its element's atoms, and its marks are the means around their 10% and 90% points. Its count includes its share of the bonds, so a formally empty shell has one too.", "The shares of the highest filled and the lowest empty state are means over any states that are degenerate with them. Those within 0.3 eV can differ, since a flatter band nearby can outweigh that state.", "These states are calculated without spin–orbit coupling, which would split Rb 4p.", "The remaining notes are on the crystal's structure and ground state.", "The gap in r²SCAN+rVV10 is typically 20 to 30% too narrow, by our tests."], "caution": "Some of these results are doubtful; see the notes after them.", "values": {"filled_shells": {"Rb 4p": {"electrons_per_atom": 6.0, "centre_eV": -11.51, "lower_mark_eV": -11.6, "upper_mark_eV": -11.4}, "K 3p": {"electrons_per_atom": 6.0, "centre_eV": -14.39, "lower_mark_eV": -14.4, "upper_mark_eV": -14.4}, "As 4s": {"electrons_per_atom": 1.7, "centre_eV": -9.08, "lower_mark_eV": -10.1, "upper_mark_eV": -3.5}, "As 4p": {"electrons_per_atom": 4.4, "centre_eV": -0.83, "lower_mark_eV": -3.6, "upper_mark_eV": -0.1}, "H 1s": {"electrons_per_atom": 1.1, "centre_eV": -5.91, "lower_mark_eV": -10.0, "upper_mark_eV": -3.3}}, "shares_within_0.3_eV_of_the_valence_band_top_percent": {"As 4p": 92, "the rest": 8}, "shares_within_0.3_eV_of_the_conduction_band_bottom_percent": {"As 4s": 18, "As 4p": 6, "H 1s": 1, "the rest": 75}, "shares_of_the_highest_filled_state_percent": {"As 4p": 96, "the rest": 4}, "shares_of_the_lowest_empty_state_percent": {"As 4s": 20, "As 4p": 2, "the rest": 78}}, "structure": {"cell": {"a": 9.987, "b": 5.88, "c": 5.321, "beta": 120.73}, "sites": [["Rb", "2a", 0, 0, 0], ["K", "2a", 0.4552, 0, 0.4541], ["As", "2a", 0.7351, 0, 0.2669], ["H", "2a", 0.711, 0, 0.9582]], "relaxed_in": "r²SCAN+rVV10", "starting_structure": "a calculated one from the Alexandria database"}, "ground_state": {"method": "r²SCAN+rVV10", "program": "our DFT code", "energy_above_hull_meV_per_atom": 27, "magnetic_order": "none"}, "notes_on_the_results": {"notes": ["Energies are from the valence-band top, and states are counted down to −12 eV, or −17 for Rb 4p, K 3p, As 4s and As 4p. A shell may have gaps between its marks, so its centre is a mean and needn't be a level. Weight in a distant band can pull a mark far out, and the centre too.", "The highest energy at which Rb 4p holds most of the states is −11.45 eV, and the next band begins 1.50 eV above that. The highest energy at which K 3p holds most of the states is −14.35 eV, and the next band begins 2.70 eV above that.", "The rest of the states lies in shells that aren't named, such as most elements' outer s, or in no orbital, as between the atoms. At the conduction-band bottom it is so large that the named shells are a poor description. Most metals' empty p shells aren't projected on, so their neighbours' counts and shares take in part of that weight."]}, "run_times": {"this_property": ["Our DFT code, r²SCAN+rVV10 single point with density of states (4 atoms, 150 k-points, 12×12×12 k-mesh for the density of states): 24 s on 16 vCPUs (Intel Xeon)."]}}